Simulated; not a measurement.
{"formula": "LiH2PO4", "space_group": "Pna2_1", "property": "large polarons", "method": {"name": "r²SCAN, by Fröhlich's model and Feynman's solution of it, from the band masses, the Born charges and the vibrations at Γ", "program": "dft", "known_error": "In our tests on six simple semiconductors and halides, the electrons' coupling lay within 20% of the value that follows from measurements in five (listed by Devreese, arXiv:cond-mat/0004497) and was half of it in CuCl (whose measured phonon we took from memory), and holes, edges of d or f bands and compounds of Pb, Bi or Po weren't tested."}, "notes": ["Masses are in electron masses, at the polar phonons' energy from each band edge, and α is the Fröhlich coupling. The model leaves out short-range forces, which can trap a carrier whatever its α.", "The remaining notes are on the crystal's structure and ground state.", "The gap in r²SCAN is typically 20 to 30% too narrow, by our tests."], "caution": "Some of these results are doubtful; see the notes after them.", "structure": {"cell": {"a": 6.249, "b": 7.606, "c": 6.862}, "sites": [["Li", "4a", 0.0128, 0.2299, 0], ["H", "4a", -0.0217, 0.1055, 0.5627], ["H", "4a", 0.0452, 0.6415, 0.8859], ["P", "4a", 0.2022, 0.571, 0.1732], ["O", "4a", 0.0667, 0.4087, 0.1936], ["O", "4a", 0.0695, 0.004, 0.5994], ["O", "4a", 0.1154, 0.6951, 0.0057], ["O", "4a", 0.2293, 0.6854, 0.3495]], "relaxed_in": "r²SCAN", "starting_structure": "a measured one from the Crystallography Open Database"}, "values": {"electron_frohlich_coupling": 2.46, "electron_polaron_binding_meV": 212, "electron_polaron_mass_m_e": 0.91, "hole_frohlich_coupling": 8.82, "hole_polaron_binding_meV": null, "hole_polaron_mass_m_e": null, "mean_longitudinal_polar_phonon_meV": 84}, "ground_state": {"method": "r²SCAN", "program": "dft", "energy_above_hull_meV_per_atom": 0, "magnetic_order": "none"}, "notes_on_the_results": {"notes": ["ε∞ is 2.24 and ε₀ is 4.72, and 1/ε∞ − 1/ε₀, as a mean over directions, is 0.234. The longitudinal polar modes that screen most lie between 21 and 344 meV. One mean stands for them only roughly.", "Electrons, at Γ: the conductivity mass is 0.56, and α uses ⟨√m⟩² = 0.56. Summed over the polar modes, α is 2.46, and with a mean phonon of 84 meV the length √(ħ/2mω) is 9.0 Å. The polaron is bound by 212 meV, and its mass is 0.91.", "Holes, at Γ: the conductivity mass is 4.4, and α uses ⟨√m⟩² = 7.7. Summed over the polar modes, α is 8.82, and with a mean phonon of 84 meV the length √(ħ/2mω) is 2.4 Å. The polaron is bound by 935 meV, and its mass is 2900. With the band's anisotropy, the coupling is taken to add to the polaron's mass as α = 14.36 would in a round band. By direction and band, the masses run from about 1.6 to 51 or more, so one mass stands for them only roughly. The polaron's binding and mass count as no value, since so strongly coupled a carrier may well trap itself and hop, which a large polaron's model doesn't describe."]}, "run_times": {"this_property": ["r²SCAN DFPT Γ-point phonons, permittivity and Born charges with their ground state (32 atoms, 36 k-points, further k-points of its own for the field's response): 71 s on 16 vCPUs (AMD EPYC).", "r²SCAN single point with band energies (32 atoms, 36 k-points, bands at 56 k-points): 16 s on 16 vCPUs (AMD EPYC).", "Together these used 23 vCPU-minutes."]}}